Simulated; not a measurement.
{"step": "H in the O vacancy → the vacancy + H on a nearby anion, in a cell of charge +1", "site": "a vacancy of O", "place": "3.4 Å into the amorphous InGaZnO₄ from interface 2, amorphous InGaZnO₄ over amorphous SiO₂", "stack": "amorphous SiO₂ on amorphous InGaZnO₄ (model 2)", "series": ["the reactions of one O vacancy (at O70, a vacancy of O) in a stack of amorphous SiO₂ on amorphous InGaZnO₄ (model 2), by the reagent", "the step H in the O vacancy → the vacancy + H on a nearby anion, in a cell of charge +1, at the O vacancy of amorphous InGaZnO₄ in a stack of amorphous SiO₂ on amorphous InGaZnO₄ (model 2), by its depth at interface 2, amorphous InGaZnO₄ over amorphous SiO₂"], "model": "The clean cell has 245 atoms and is 11.0 × 11.0 Å in the plane. It repeats 14 Å of amorphous InGaZnO₄ and 13 Å of amorphous SiO₂, with no vacuum. The periodic stack has 14 Å of amorphous InGaZnO₄ and 13 Å of amorphous SiO₂, with two abrupt interfaces and no hydrogen. Both glasses were melted and quenched together, with walls to keep their cations from mixing, on the learned potential NEP89, and then annealed on the learned potential PET-MAD, while a restraint kept the layers from polarising along the normal. This one was chosen from 8 that r²SCAN relaxed, by their energies, gaps, built-in fields and odd coordinations. r²SCAN aged it by keeping whichever of 280 local disturbances lowered it, and relaxed its atoms and its period at a fixed area. It is one model of many possible local structures.", "method": "Plane-wave PAW DFT in our DFT code, with waves that fade out about a cutoff of 510 eV and end at 561, the one k-point (¼, ¼, ¼) and 0.01 eV of Gaussian smearing. A model of springs sketched routes for this step, with its possible partners and the sides from which they meet. A learned potential followed those, and proposed 4 routes. The meta-GGA r²SCAN took a single point at each one's top, and relaxed the ends of each, with all atoms free in a fixed lattice. It ran a climbing-image nudged elastic band of five inner images on 3 of them, and the one with about the lowest top is given, with a preference for the named bonds and for low ends. The screened hybrid HSE06 then relaxed that route's ends and band again. The values in the double range-separated hybrid HISS are single points on HSE06's structures. A charge's periodic images are removed by this study's own solution of Komsa and Pasquarello's model for layered dielectrics. A band edge is the bulk's in the same functional, lined up by the potential in its layer. Every functional's start, top and end were solved with a search for lower electronic states. This is one step at one site of one model, and another mechanism can be lower. The energies have no vibrations, tunnelling or temperature.", "known_errors": "Against 10 measured activation energies of H₂'s reaction with dangling bonds and of the H's loss, with zero-point terms, HSE06 was 0.35 eV off on average (16% of their size). That missed our marks, but beat predicting no change between like cases. The others' mean misses were: HISS 0.36 eV (17%), r²SCAN 0.39 eV (18%). At the Si and Ge of a channel, its barriers counted from H₂ in the gas were on average 0.33 eV too low (21%), and its energies to free an H atom 0.48 eV too high (18%). Some of the measured barriers count from H₂ dissolved in the oxide, which could move that first error by 0.1 eV (6%) either way. Those are all in Si, SiGe, SiC or SiO₂, and no other material's, passivant's or step's energy was checked. In 162 cases drawn at random, a wider search from another seed found a top over 0.1 eV lower in r²SCAN for 11, by up to 1.05 eV (65% of its barrier). In 124 cases, VASP's r²SCAN barrier on the same structures differed by 0.01 eV on average (0.9%).", "notes": ["In HSE06 and r²SCAN the program warned that an end may lie above its minimum, which would make the barrier from it too low."], "conventions": "The reaction energy is the end's less the start's. Each is this route's own local minimum, with the reactants or the products side by side, and their lowest form can lie well under it. Atoms keep their numbers in the clean stack, but for added ones and the site's own H, which follow those, and z runs across the layers. Each near atom is given in one periodic image, so a bond may cross the cell's edge. An IAO charge is an atom's charge in our DFT code's intrinsic atomic orbitals. This thin cell's gap is wider than the bulk's, so it can hold a carrier on atoms that it would leave in a thick layer.", "bonds_in_HSE06": {"broken": ["In39–O68", "In39–H246", "Zn49–H246", "Zn54–O188"], "formed": ["In39–Zn49", "O188–H246"]}, "barrier_eV": {"HSE06": 1.38, "HISS": 1.64, "r²SCAN": 1.28}, "reverse_barrier_eV": {"HSE06": 1.35, "HISS": 1.49, "r²SCAN": 1.13}, "reaction_energy_eV": {"HSE06": 0.03, "HISS": 0.15, "r²SCAN": 0.16}, "agreement_of_the_functionals": {"spread_of_the_barrier": "0.36 eV, or 26% of HSE06's barrier", "all_give_the_reaction_energy_one_sign": true}, "paths": {"HSE06": {"distance_along_it_angstrom": [0.0, 1.18, 2.4, 3.69, 4.9, 6.16, 7.52], "uncorrected_energy_eV": [0.0, 0.06, 0.24, 1.42, 0.13, -0.01, 0.03], "lengths_angstrom": {"Ga8–H246": [2.95, 2.94, 2.57, 2.27, 2.51, 2.62, 2.52], "In39–Zn49": [3.5, 3.55, 3.86, 3.7, 3.12, 2.85, 2.84], "In39–O68": [2.33, 2.36, 2.4, 2.74, 2.99, 3.01, 2.98], "In39–H246": [1.92, 1.87, 1.76, 1.93, 2.69, 2.81, 2.83], "Zn49–H246": [1.8, 1.89, 2.68, 3.68, 4.32, 4.41, 4.45], "Zn54–O188": [2.29, 2.41, 2.66, 2.76, 2.83, 2.77, 2.76], "O188–H246": [3.65, 3.5, 2.87, 1.47, 0.97, 0.97, 0.97]}}, "r²SCAN": {"distance_along_it_angstrom": [0.0, 1.2, 2.41, 3.65, 4.54, 5.6, 6.98], "uncorrected_energy_eV": [0.0, 0.02, 0.23, 1.32, 0.29, 0.13, 0.16], "lengths_angstrom": {"Ga8–H246": [2.91, 2.9, 2.48, 2.27, 2.41, 2.56, 2.51], "In39–Zn49": [3.47, 3.51, 3.83, 3.65, 3.21, 2.88, 2.82], "In39–O68": [2.33, 2.36, 2.4, 2.72, 2.93, 2.98, 2.95], "In39–H246": [1.94, 1.89, 1.76, 1.93, 2.54, 2.8, 2.84], "Zn49–H246": [1.75, 1.82, 2.69, 3.65, 4.15, 4.36, 4.4], "Zn54–O188": [2.24, 2.36, 2.6, 2.71, 2.79, 2.79, 2.73], "O188–H246": [3.64, 3.49, 2.81, 1.48, 0.98, 0.97, 0.97]}}}, "hydrogen's_vibrations_in_r²SCAN": {"moving_atoms_with_all_others_held": ["H246"], "harmonic_modes_per_cm": {"start": [584, 828, 1292], "top": ["1043i", 872, 1073], "end": [864, 895, 3456]}, "zero_point_energy_to_add_eV": {"barrier": {"H": -0.047, "D": -0.033}, "reverse_barrier": {"H": -0.203, "D": -0.143}, "reaction_energy": {"H": 0.156, "D": 0.11}}}, "rates": {"about": "Estimates as (kT/h) exp(−barrier/kT), with any zero-point term above, and with no entropy or tunnelling. They are for atoms that already lie as at that end, so the supply of a reactant isn't in them. A barrier under 0.15 eV has none, nor has a path with no top between its ends, or an end that is held or that lies over a dip. The isotope ratio is from the harmonic partition functions of the modes above. An error of 0.1 eV is a factor of 18 at 125 °C, and of 6 at 400 °C.", "forward at 125 °C": {"log10_per_second": {"HSE06": -4.0, "HISS": -7.2, "r²SCAN": -2.7}, "spread_in_decades": 4.5, "rate_over_that_with_D_for_every_moving_H": 1.7}, "forward at 400 °C": {"log10_per_second": {"HSE06": 3.2, "HISS": 1.2, "r²SCAN": 3.9}, "spread_in_decades": 2.7, "rate_over_that_with_D_for_every_moving_H": 1.5}, "reverse at 125 °C": {"log10_per_second": {"HSE06": -1.6, "HISS": -3.4, "r²SCAN": 1.2}, "spread_in_decades": 4.6, "rate_over_that_with_D_for_every_moving_H": 5.8}, "reverse at 400 °C": {"log10_per_second": {"HSE06": 4.6, "HISS": 3.5, "r²SCAN": 6.2}, "spread_in_decades": 2.7, "rate_over_that_with_D_for_every_moving_H": 2.9}}, "electrons_in_HSE06": {"gap of amorphous InGaZnO₄, eV": 2.62, "start": {"iao_charges": {"H246": -0.35, "Ga8": 0.96, "Zn49": 1.5, "In39": 1.11, "O188": -1.01}}, "top": {"iao_charges": {"H246": 0.09, "Ga8": 0.99, "Zn49": 1.51, "In39": 0.73, "O188": -0.9}, "localised orbitals over the valence edge of amorphous InGaZnO₄": [{"eV": 0.87, "spin": "both", "filling": 1.0, "largest_shares": {"H246": 0.23, "In39": 0.19, "O188": 0.18, "O236": 0.08}}]}, "end": {"iao_charges": {"H246": 0.35, "Ga8": 0.93, "Zn49": 1.4, "In39": 0.48, "O188": -0.81}, "localised orbitals over the valence edge of amorphous InGaZnO₄": [{"eV": 0.69, "spin": "both", "filling": 1.0, "largest_shares": {"In39": 0.31, "Zn49": 0.18, "O231": 0.07, "O236": 0.06}}]}}, "ends_in_HSE06": {"start": [{"atom": "H246", "bonds_angstrom": {"Zn49": 1.798, "In39": 1.917}, "bond_angles_degrees": [140.6]}, {"atom": "Ga8", "bonds_angstrom": {"O69": 1.873, "O85": 1.876, "O188": 1.955, "O88": 1.982, "O238": 2.083}}, {"atom": "Zn49", "bonds_angstrom": {"H246": 1.798, "O219": 1.902, "O66": 2.011, "O72": 2.016}, "bond_angles_degrees": [93.3, 106.3, 106.4, 114.5, 116.7, 117.1]}, {"atom": "In39", "bonds_angstrom": {"H246": 1.917, "O236": 2.066, "O101": 2.21, "O84": 2.245, "O231": 2.253, "O68": 2.329}}, {"atom": "O188", "bonds_angstrom": {"Ga8": 1.955, "Zn46": 1.999, "In35": 2.077, "Zn54": 2.287}, "bond_angles_degrees": [80.7, 87.3, 97.4, 112.1, 142.0, 145.8]}], "end": [{"atom": "H246", "bonds_angstrom": {"O188": 0.969}}, {"atom": "Ga8", "bonds_angstrom": {"O69": 1.867, "O85": 1.879, "O238": 1.949, "O88": 1.956, "O188": 2.107}}, {"atom": "Zn49", "bonds_angstrom": {"O219": 1.923, "O66": 2.085, "O72": 2.09, "In39": 2.841}, "bond_angles_degrees": [89.5, 99.4, 101.4, 111.4, 113.0, 133.1]}, {"atom": "In39", "bonds_angstrom": {"O236": 2.171, "O231": 2.376, "O84": 2.395, "O101": 2.419, "Zn49": 2.841}}, {"atom": "O188", "bonds_angstrom": {"H246": 0.969, "Zn46": 2.095, "Ga8": 2.107, "In35": 2.176}, "bond_angles_degrees": [87.4, 99.8, 102.5, 103.7, 115.8, 142.7]}]}, "near_atoms_in_HSE06_angstrom": {"start": {"H246": [-1.5, 1.06, 0.13], "O188": [1.07, -1.5, 0.49], "In39": [-0.1, 2.15, -0.59], "Ga8": [-0.38, -1.14, 1.75], "O236": [1.5, 1.15, -1.42], "O85": [0.77, 0.06, 2.63], "O69": [-1.54, -2.01, 0.57], "Zn46": [2.34, -0.96, 1.94], "In35": [0.56, -2.98, -0.88], "Zn54": [2.66, -0.46, -0.78], "O209": [1.78, -1.66, -2.15], "Zn42": [1.03, -0.09, -2.98], "O137": [-1.04, 0.15, -3.01], "O84": [1.15, 2.77, 1.17], "O238": [-1.69, -0.32, 3.15], "O228": [3.26, 0.5, 0.97], "Zn49": [-3.15, 1.19, 0.84], "O101": [-0.76, 2.63, -2.64], "O88": [0.15, -2.7, 2.85], "O231": [-1.21, 3.82, 0.44], "Zn51": [-1.18, -3.78, 1.9], "O72": [-3.99, -0.57, 1.35], "O68": [1.1, 4.06, -1.15], "O187": [4.07, -2.14, 1.43], "O219": [-4.45, 2.13, -0.2], "Zn57": [-0.03, -0.63, 4.39], "O66": [-3.37, 2.41, 2.42], "O179": [-2.93, -3.23, 2.77]}, "top, those over 0.1 Å from the start": {"H246": [0.0, 0.0, 0.0], "O188": [0.7, -1.22, 0.43], "In39": [-0.12, 1.86, -0.49], "Ga8": [-0.61, -1.06, 1.91], "O236": [1.78, 1.35, -1.45], "O69": [-1.67, -2.1, 0.68], "Zn46": [2.18, -0.88, 1.77], "In35": [0.49, -2.89, -0.84], "Zn54": [2.87, -0.32, -1.02], "O209": [1.79, -1.54, -2.11], "Zn42": [1.1, 0.04, -2.97], "O238": [-2.03, 0.01, 2.7], "Zn49": [-3.28, 1.08, 1.27], "O88": [0.05, -2.67, 2.84], "O72": [-4.21, -0.7, 1.33], "O68": [1.23, 4.15, -1.15], "O187": [3.84, -2.16, 1.42], "O219": [-4.18, 2.1, -0.1], "Zn57": [1.01, -0.49, 4.54], "O66": [-3.49, 2.56, 2.56], "O179": [-3.04, -3.22, 2.84]}, "end, those over 0.1 Å from the start": {"H246": [0.91, -0.74, -0.11], "O188": [0.97, -1.5, 0.48], "In39": [-0.43, 1.74, -0.38], "Ga8": [-0.53, -1.13, 1.91], "O236": [1.4, 1.06, -1.33], "In35": [0.55, -3.1, -0.94], "Zn54": [2.94, -0.35, -1.06], "O137": [-1.04, 0.08, -3.11], "O238": [-1.71, -0.34, 3.25], "O228": [3.29, 0.47, 0.86], "Zn49": [-2.99, 1.22, 0.74], "O68": [1.24, 4.06, -1.21], "Zn57": [0.03, -0.58, 4.46]}}, "other_routes_in_r²SCAN": ["Its top lies 0.14 eV over the given one's.", "Its top lies 0.36 eV over the given one's."], "run_times": ["r²SCAN relaxation in our DFT code (245 atoms): 64 s on 16 vCPUs (AMD EPYC).", "r²SCAN single point with a search for lower states in our DFT code, 4 runs (245 atoms): 119 to 413 s each on 16 vCPUs (AMD EPYC, Intel Xeon).", "sketches of the reaction's routes from a model of springs: 5 s on 2 vCPUs (AMD EPYC).", "searches for saddles and their ends with a learned potential, and not DFT (245 atoms): 56 s on one shared H100.", "r²SCAN single point in our DFT code, 4 runs (245 atoms): 49 to 65 s each on 16 vCPUs (AMD EPYC, Intel Xeon).", "r²SCAN relaxation of a reaction's end in our DFT code, 8 runs (245 atoms): 77 to 215 s each on 16 vCPUs (AMD EPYC, Intel Xeon).", "r²SCAN elastic band in our DFT code, 3 runs (245 atoms): 525 to 1,529 s each on 16 vCPUs (AMD EPYC, Intel Xeon).", "HSE06 relaxation in our DFT code (245 atoms): 499 s on 16 vCPUs (AMD EPYC).", "HSE06 single point with a search for lower states in our DFT code, 4 runs (245 atoms): 35 to 39 s each on one H200.", "HSE06 relaxation of a reaction's end in our DFT code, 2 runs (245 atoms): 18 s each on one H200.", "HSE06 elastic band in our DFT code (245 atoms): 89 s on one H200.", "HISS single point with a search for lower states in our DFT code, 4 runs (245 atoms): 54 to 61 s each on one H200.", "r²SCAN displacements of hydrogen in our DFT code, 3 runs (245 atoms): 228 to 573 s each on 16 vCPUs (AMD EPYC, Intel Xeon)."]}